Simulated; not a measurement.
{"film": "CoSi2", "face": "CoSi₂(110)", "precursor": "CoCp(CO)2", "co_reactants": ["Si3H8"], "abbreviations": {"CpH": "cyclopentadiene, C5H6", "Cp": "cyclopentadienyl, C5H5"}, "about": "A calculated cycle of thermal atomic layer deposition (ALD), in growth on one face of the film itself, so it says nothing of nucleation on another material. Its values are calculated, and use a measurement only where they say so. The precursor and the process may never have been tried, and volatility wasn't calculated. * marks an adsorbed species, (g) a gas and (s) a solid. Formulas show which atoms are joined, and no multiple bonds.", "caveat": "In rev-vdW-DF2's tests of this slab with Cl, CO and an adatom, a finer k-mesh than the energies' moved an energy of adsorption by up to 0.03 eV (1.8%), a wider cell (where the site was the same) by 0.02 eV (1.3%), and more held layers by 0.03 eV (1.8%), where the percentages are of those energies' mean size.", "series": ["Thermal ALD on CoSi₂(110) with Si3H8, in which the metal's precursor changes", "Thermal ALD on CoSi₂(110) from CoCp(CO)2, in which the co-reactant changes", "Thermal ALD from CoCp(CO)2 and Si3H8, in which the film or its face changes"], "conditions": "CoCp(CO)2 at 10 Pa for 2 s, then Si3H8 at 100 Pa for 10 s, each followed by 5 s in vacuum.", "method": {"slab": "The slab was cut from the crystal at rev-vdW-DF2's lattice (a = 5.349 Å), and is 7.6 Å thick, with its lowest 60% of atoms held and Co and Si outermost. In rev-vdW-DF2 its surface energy is 16% above that of the lowest face that was tried, (111), at chemical potentials midway between those of the film's equilibria with its two neighbouring solids.", "dft": "Plane-wave PAW DFT in our DFT code. Each adsorbed fragment and each step was calculated alone on a slab about 11 to 14 Å wide. Learned potentials proposed poses and paths, and rev-vdW-DF2 gave the structures and the adsorbates' harmonic vibrations. r²SCAN+rVV10, optB88-vdW and RPBE are single points on those. optB88-vdW is close kin to rev-vdW-DF2, so their agreement shows little. RPBE has no dispersion, and can leave a molecule unbound on those structures, which acts as a false barrier to its landing, so its kinetics means little for bulky precursors.", "network": "The steps were listed by rule: the loss of each ligand, the scissions of small fragments, chosen transfers of H and of ligands, and the ways to volatile products. A step outside that list may be faster. A metal complex or silane that any of our cycles doses is taken only in the pose in which it lands, even where a step makes it on the face. Some have a form that is lower by 0.2 to about 2 eV, so such a step can be far too slow. A larger ligand breaks down only by the one or two routes that a rough search with the learned potential PET-MAD found easiest, and takes H in one order. That choice matters: for one Ru precursor, adding other cycles' carbon fragments cut the growth 7 to 600 times, and the precursor's own deposition thousands of times.", "rates": "Harmonic transition-state theory, on the adsorbates' own modes less a saddle's lowest, with those under 50 cm⁻¹ raised to that, and ideal gases with their full entropy. There's no tunnelling, and equivalent paths count once. Diffusion and a molecule's landing in its adsorbed state are assumed to have no barrier. An atom joins or leaves a solid, with no barrier, as a bare adatom. On a flat face a lone one usually lies well above the solid, so the last ligand may leave more easily at a real step or island. A metal atom can also do so with one of the face's O, as at a kink, and in a further run with one halogen. Either can give etching, which may or may not be real. Where DFT's layers of a compound film's own elements, or of Al or Zn, gather into islands, atoms also pass straight between those and the solids, which can speed etching as well as growth, though a step's values are a lone adatom's. Other atoms first have to leave theirs.", "simulation": "Our own mean-field rate equations, with 15 sites a nm² and nothing fitted to measurements, ran from the clean face for up to 100 cycles. Residues can go on building up for thousands, so even a growth that isn't marked as still changing may later fall, or stop. By-products never return, one with a metal, Si or B but no C or H leaves no faster than its vapour pressure in that functional allows (where it isn't also a reactant, and the calculated solids and 100 Pa of O2 can make it up; RPBE's is often many powers of ten above the others', and can give false etching), and the face keeps its structure. In a cycle, residues stay on top and block the face, and a solid that their chemical potentials favour is only noted. The precursor was also run by itself, on the steps that all its cycles on this face share, and once more with its metal's carbides, nitrides, oxides and phosphides free to grow and one atomic layer of the film within reach. Any carbon of its own can also become graphite, with no barrier, in a third such run, and in no other. In those three its own O, and its N except on a nitride, are crowded as its other fragments are. No other solid has a surface of its own, so the model can miss the growth of an oxide that ends a real window. The cycles ended sooner only where they repeated exactly, or were very slow to integrate. Any others are marked as still changing if their deposit varied by over 5% plus 0.005 atoms a nm² in the last 30, unless they swing. A swing's mean can depend on the time steps. The metal and each calculated compound of the film's two elements can grow, with no barrier to nucleation or to mixing, though a bare metal atom reaches a compound only through its pure solid, and one atomic layer of the earlier film can react in each cycle, or in the whole of a reactant's run by itself. Many windows rest on that depth. Si or B that nothing takes up stays adsorbed, so its dose limits itself by assumption. Bare foreign adatoms that are under 1e-20 a site name no solid, unless the face also holds islands of them, or bare carbon chains.", "crowding": "A fragment's binding weakens as in DFT's layers of it, or of one with the same two or more atoms other than H, and steeply beyond the densest, which a small cell can make too sharp for a large ligand. Any other, and NH3, is raised by the layer's spreading pressure times its van der Waals footprint, and if it's volatile by at most its binding. Any attraction in DFT's layers is left out, unless single atoms gather into islands. A gas with a calculated vapour pressure counts as volatile above 1e-4 Pa, a sharp switch that can itself start or stop the growth. Only this cycle's own layers lend their curves, so another cycle on this face may crowd the same fragment differently. A molecule that may lie on top of the layer takes almost no room, so one that evaporates slowly can pile up past a layer. A metal complex's saddle is raised as its reactants are, and any other by the mean of its two sides. There are no hydrogen bonds between unlike species, so NH3 and H2O are hindered too much. In 5678 of our rev-vdW-DF2 calculations of a fragment or a saddle in a layer of another, made after this rule was chosen, the mean rise was 0.52 eV, and 0.80 eV by this rule, whose mean error was 0.50 eV (77% of the rises' mean size). 40% of those layers were of O, CO, Cl or F, and 75% on pure metals. A full layer can jam, since a step's products need their whole size in it, which can give a false lack of growth. Growth can be very sensitive to those sizes: making one residue 7% smaller cut one cycle's a hundredfold, and giving fragments that differ only in H their own sizes, in place of one, moved some onsets by over 200 K, in several functionals alike. The model also assumes that H crowds only H, that bare metal atoms crowd only each other, that a co-reactant's own O, N, halogen, Si, B, Al or Zn species crowd only each other (but for O beside a halide or oxide precursor), and that all the rest crowd each other. In DFT's layers those groups do crowd each other. The assumption stands in for a real layer's defects and for reactions on top of it, so the groups' amounts can add up to more than a real face holds. One further run has a single group. Where a layer was calculated in two cells, and its lone fragment binds more strongly in the wider one than in the narrower, that gain is left out, as is any smaller repulsion."}, "checks_against_measurements": ["This model missed our pass mark against published processes (70% of each outcome right, and temperatures within 50 K, better than guessing their median and 75% in order). So did an earlier version, whose cases guided its changes. It ran at its own doses, on flat faces, and is fitted to no case, but wasn't built blind to any. Growth counted, self-limited or not, at any temperature that the paper tried, unless one foreign solid stayed favoured. The figures are rev-vdW-DF2's. Its new cases are too few for a pass. Of 6 processes that grew the metal, it grew it in 3, but all of those are just old cases with one more dose. In 6 that grew an oxide or a nitride, it grew no metal, but nothing else either. For 7 precursors, its temperatures of decomposition were a mean 219 K from the published ones (42% of the absolute temperature; +162 K with its sign), or 120 K (23%; +40 K) if their carbon can become graphite, against 85 K for guessing their median. Many of the published ones are only upper bounds, and one is disputed. On the old cases, which are no test of the changes, it grew the metal in 19 of the 24 that did (RPBE in 4, and rev-vdW-DF2 in 2 if every adsorbate crowds every other), and wrongly in 3 of the 11 that didn't. It was off by 78 K (16%; +58 K) in 18 lowest reported temperatures of growth, against 47 K for guessing, and by 267 K (50%; +255 K) in 8 of decomposition, or 126 K (24%; +37 K) with graphite, against 86 K. Temperatures outside 50 to 650 °C count as those ends, and without graphite 9 of the 15 precursors didn't decompose below 650 °C. Most of the processes that grew the metal burn the ligands of Ru, Rh or Ir, and none confirms the model's growth from a chloride, or of a silicide or an aluminide.", "The model also missed our pass mark on published processes for Co, Cu, Ni, Pt, W and four nitrides, with no silicide or aluminide among them. They were listed beforehand, but the model was then changed after runs on closely related cycles, and a few weren't calculated. In rev-vdW-DF2 it grew the metal in 13 of 15 that did (7 if every adsorbate crowds every other, and 4 in RPBE), though two of those were only a Cu precursor's own decomposition. The count stayed at 13 until more of nitrogen's steps were added, which made it 14, but that came after these results had been seen, so the gain is no test. It grew the metal in just 2 of 12 more that had been set aside as poorer tests. It grew a conducting nitride in 2 of 10 that did, and only from 450 °C. Of 28 that gave an oxide, another nitride or nothing, it wrongly grew the conductor in 11 (4 with that crowding), and nothing in 14. With O₂ or O₃ as the only co-reactant, all 12 processes of Co, Cu, Ni and W really gave oxides, but it gave the metal in 7. It was off by a mean 122 K (23% of the absolute temperature; +89 K with its sign) in 11 lowest reported temperatures of growth, most of all on the nitrides, against 79 K for guessing their median. In 11 temperatures of decomposition, many only bounds and none on Cu or Ni, it was off by 264 K (51%; +264 K), or 135 K (26%; +84 K) with graphite, against 66 K. Those figures count as 650 °C the 2 that didn't grow below that, and the 7 that didn't decompose (1 with graphite).", "Against the tabulated enthalpies of 26 whole reactions of 12 precursors (halides, carbonyls and RuO₄), for each molecule of precursor, the mean absolute error was 1.57 eV (47% of the mean size) in rev-vdW-DF2, 1.59 (47%) in r²SCAN+rVV10, 1.94 (57%) in optB88-vdW and 1.76 (52%) in RPBE. Every one was too far uphill in every method, so the methods' spread doesn't show this error. VASP repeated three of them in all but RPBE, and was a further 0.05 to 0.36 eV uphill (2% to 13% of the error). In rev-vdW-DF2, 93 differences between them of over 0.3 eV (5.1 on average) were 15% off, and 95% had the right sign. So rev-vdW-DF2 missed our pass mark (0.5 eV and 15%). For 3 that burn two precursors' ligands, the mean absolute error was 5.53 eV (8.9% of the mean size) in rev-vdW-DF2, 4.46 (7.1%) in r²SCAN+rVV10, 5.67 (9.1%) in optB88-vdW and 4.88 (7.8%) in RPBE. So rev-vdW-DF2 missed our pass mark (the same).", "Against 15 barriers of small molecules on Ru, Rh, Ir and NiAl, derived from measurements (three are those of functionals that match molecular beams, one of them RPBE), the mean absolute error was 0.41 eV (46% of the mean size) in rev-vdW-DF2, 0.50 (55%) in r²SCAN+rVV10, 0.35 (39%) in optB88-vdW and 0.16 (18%) in RPBE. On average rev-vdW-DF2 put the 7 from the gas 0.56 eV (77%) too low, the 5 splittings on the surface 0.29 eV (31%) too low and the 3 recombinations 0.28 eV (22%) too high. In rev-vdW-DF2, 29 differences between them of over 0.2 eV (0.87 on average) were 58% off, and 86% had the right sign. So rev-vdW-DF2 missed our pass mark (0.2 eV and 25%, with differences under 50% off and 85% right in sign). RPBE met it. Trends between faces are barely tested. No measured case had a halogen, a precursor or a large ligand, or was on Mo or a silicide.", "Against 9 binding energies of H, O and small molecules on Ru, Rh and Ir, derived from measurements, the mean absolute error was 0.33 eV (29% of the mean size) in rev-vdW-DF2, 0.49 (43%) in r²SCAN+rVV10, 0.33 (29%) in optB88-vdW and 0.29 (25%) in RPBE. In rev-vdW-DF2, all of them were too strong. RPBE's error is mostly that of NH₃ and two alkanes, which it binds too weakly or not at all. In rev-vdW-DF2, 7 differences between them of over 0.2 eV (0.61 on average) were 25% off, and 100% had the right sign. So rev-vdW-DF2 missed our pass mark (0.2 eV and 25%, with differences under 50% off and 85% right in sign). Trends between faces are barely tested. No measured case had a halogen, a precursor or a large ligand, or was on Mo or a compound."], "this_network": {"fragments": 79, "steps": {"with a saddle": 105, "with no saddle on their lowest proposed path": 5, "with an estimated top": 3, "dropped, since a fragment of theirs falls apart by itself": 1}, "layers": 16}, "how_steps_are_given": "Each functional's list is the reaction energy and the barrier (electronic, in eV), and log10 of the rate constant per second at 200, 300 and 400 °C. All are for the bare face, and count from reactants that lie apart, so crowding changes them. A rate is the constant times each reactant's coverage, and a landing's is for one site at its dose's pressure. The bonds and the prefactor are rev-vdW-DF2's, and the prefactor goes with the electronic barrier at 300 °C. The lists of fastest steps rank only scissions, chosen transfers and desorption, and not additions or most other reverse steps, which may be faster.", "cycle": {"simulation": "rev-vdW-DF2's at 400 °C", "outcome": "no growth of CoSi2, with solid C favoured", "route": "A closed route for one unit of film, which doesn't run at any useful rate. It's pieced together from the commonest steps in any of that simulation's cycles, with a preference for taking up a co-reactant and for ordinary by-products.", "net": {"reaction": "CoCp(CO)2(g) + 2/3 Si3H8(g) → CoSi2(s) + CpH(g) + 2 CO(g) + 13/6 H2(g)", "electronic energy, and free energy at 200, 300 and 400 °C with each gas at 1 bar, in eV": {"rev-vdW-DF2": [-0.15, -2.25, -2.65, -3.05], "r²SCAN+rVV10": [-0.07, -2.17, -2.57, -2.97], "optB88-vdW": [0.07, -2.03, -2.43, -2.83], "RPBE": [0.1, -2.0, -2.41, -2.8]}, "agreement": "The functionals agree on the sign at 300 °C, where they differ by up to 0.24 eV, or 10% of its mean size.", "by_other_methods": {"about": "Enthalpy at 298 K, partly from measurement. The gases and the solid's free atoms are in each method, in Gaussians, with rev-vdW-DF2's vibrations. The atoms condense by their elements' measured enthalpies of sublimation (CRC Handbook, 2000), and a compound forms from its elements in rev-vdW-DF2. It has no spin–orbit coupling, whose lowering of a heavy atom would put deposition further downhill. No rate or simulation uses it. Against the tabulated enthalpies of 12 reductions of gaseous halides and oxides by H₂, the mean absolute error was 0.46 eV (20% of the mean size) in ωB97M-V, 0.55 (23%) in ωB97M(2) and 0.35 (15%) in CCSD(T). So ωB97M-V missed our pass mark (0.5 eV and 15%). On the 26 reactions by which the slabs' methods were checked, the mean absolute error was 0.72 eV (21% of the mean size) in ωB97M-V, 0.85 (25%) in ωB97M(2) and 0.32 (9.4%) in CCSD(T). On the 3 that burn ligands, the mean absolute error was 1.68 eV (2.7% of the mean size) in ωB97M-V, 1.68 (2.7%) in ωB97M(2) and 0.32 (2.1%) in CCSD(T) (on the 1 that gave a value). No scored case had Rh or Ir. The double hybrid ωB97M(2) can break down on Ni and Co complexes: it gives 4.0 eV for Ni(CO)4 → Ni + 4 CO, over twice CCSD(T)'s 1.9. No scored case had Co.", "enthalpy_at_25_°C_eV": {"ωB97M-V": -2.05, "ωB97M(2)": 0.96}}}, "doses": [{"dose": "CoCp(CO)2", "sum": "CoCp(CO)2(g) + 3 Si* → CoSi2(s) + cyclo[CH(Si)CHCHCHCH]* + 2 CO(g)", "steps": [{"step": "CoCp(CO)2(g) → CoCp(CO)2*", "rev-vdW-DF2": [-1.81, 0.0, 3.8, 3.7, 3.7], "r²SCAN+rVV10": [-2.11, 0.0, 3.8, 3.7, 3.7], "optB88-vdW": [-1.82, 0.0, 3.8, 3.7, 3.7], "RPBE": [-0.28, 0.0, 1.3, 0.9, 0.6]}, {"step": "CoCp(CO)2* → CoCp(CO)* + CO*, with no saddle by assumption", "note": "Many starts of CoCp(CO)2* fell apart as they relaxed on the learned potential PET-MAD, so the simulation lets it split and rejoin with no saddle, beside any path that has one. DFT didn't test that.", "reaction_energy_eV": {"rev-vdW-DF2": -1.24, "r²SCAN+rVV10": -1.34, "optB88-vdW": -1.21, "RPBE": -1.46}}, {"step": "CoCp(CO)* → Co(Cp)* + CO*", "rev-vdW-DF2": [-0.5, 0.61, 6.3, 7.4, 8.2], "r²SCAN+rVV10": [-0.5, 0.77, 4.6, 6.0, 7.0], "optB88-vdW": [-0.33, 0.54, 7.0, 8.0, 8.7], "RPBE": [-0.25, 0.61, 6.3, 7.5, 8.2], "bonds_at_the_saddle": "Co–C 2.36 Å", "log10_prefactor": 12.8}, {"step": "Co(Cp)* → Co* + (Cp)*", "rev-vdW-DF2": [-0.43, 0.39, 10.0, 10.7, 11.2], "r²SCAN+rVV10": [-0.44, 0.43, 9.5, 10.3, 10.9], "optB88-vdW": [-0.53, 0.29, 11.0, 11.5, 11.9], "RPBE": [-0.49, 0.19, 12.1, 12.4, 12.7], "bonds_at_the_saddle": "Co–C 2.67 Å", "log10_prefactor": 14.1}, {"step": "(Cp)* + Si* → cyclo[CH(Si)CHCHCHCH]*", "rev-vdW-DF2": [0.09, 0.74, 7.1, 8.5, 9.5], "r²SCAN+rVV10": [0.11, 0.95, 4.8, 6.7, 7.9], "optB88-vdW": [0.14, 0.76, 6.8, 8.3, 9.3], "RPBE": [-0.32, 0.59, 8.7, 9.9, 10.7], "bonds_at_the_saddle": "Si–C 2.54 Å", "log10_prefactor": 15.0}, {"step": "CO* → CO(g)", "times": "2", "rev-vdW-DF2": [1.72, 1.72, -1.8, 1.2, 3.3], "r²SCAN+rVV10": [1.85, 1.85, -3.2, 0.1, 2.4], "optB88-vdW": [1.71, 1.71, -1.7, 1.3, 3.4], "RPBE": [1.39, 1.39, 1.7, 4.1, 5.8], "log10_prefactor": 16.3}, {"step": "Co* → Co(s)", "reaction_energy_eV": {"rev-vdW-DF2": 1.18, "r²SCAN+rVV10": 1.08, "optB88-vdW": 1.07, "RPBE": 1.26}}, {"step": "1/2 Co(s) + Si* → 1/2 CoSi2(s)", "times": "2", "reaction_energy_eV": {"rev-vdW-DF2": -0.68, "r²SCAN+rVV10": -0.55, "optB88-vdW": -0.61, "RPBE": -0.56}}]}, {"dose": "Si3H8", "sum": "cyclo[CH(Si)CHCHCHCH]* + 2/3 Si3H8(g) → CpH(g) + 13/6 H2(g) + 3 Si*", "steps": [{"step": "cyclo[CH(Si)CHCHCHCH]* → (Cp)* + Si*", "rev-vdW-DF2": [-0.09, 0.66, 6.1, 7.2, 8.0], "r²SCAN+rVV10": [-0.11, 0.84, 4.1, 5.6, 6.7], "optB88-vdW": [-0.14, 0.63, 6.4, 7.5, 8.3], "RPBE": [0.32, 0.91, 3.4, 5.0, 6.2], "bonds_at_the_saddle": "Si–C 2.54 Å", "log10_prefactor": 13.0}, {"step": "Si3H8(g) → SiH3SiHSiH2* + 2 H*", "times": "2/3", "note": "No minimum was found for Si3H8*, whose pieces stand for it.", "rev-vdW-DF2": [-2.39, 0.0, 4.9, 4.9, 4.8], "r²SCAN+rVV10": [-2.98, 0.0, 4.9, 4.9, 4.8], "optB88-vdW": [-2.16, 0.0, 4.9, 4.9, 4.8], "RPBE": [-1.23, 0.0, 4.9, 4.9, 4.8]}, {"step": "SiH3SiHSiH2* → SiH2SiH* + SiH3*", "times": "2/3", "rev-vdW-DF2": [-0.97, 0.06, 11.6, 11.7, 11.7], "r²SCAN+rVV10": [-1.22, 0.1, 11.2, 11.3, 11.4], "optB88-vdW": [-0.86, 0.07, 11.6, 11.7, 11.7], "RPBE": [-0.83, 0.11, 11.1, 11.3, 11.4], "bonds_at_the_saddle": "Si–Si 2.40 Å", "log10_prefactor": 12.2}, {"step": "SiH2SiH* → SiH2* + SiH*", "times": "2/3", "note": "Its lowest proposed path had no saddle. Any further barrier is the height of a pose on that path over the lowest one.", "rev-vdW-DF2": [0.08, 5.2, 6.6, 7.6], "r²SCAN+rVV10": [-0.08, 0.86, 4.1, 5.7, 6.9], "optB88-vdW": [0.24, 0.7, 5.8, 7.1, 8.0], "RPBE": [-0.01, 0.72, 5.6, 7.0, 7.9], "log10_prefactor": 13.3}, {"step": "SiH3* → SiH2* + H*", "times": "2/3", "rev-vdW-DF2": [0.03, 0.17, 11.9, 12.2, 12.4], "r²SCAN+rVV10": [-0.13, 0.16, 12.1, 12.3, 12.5], "optB88-vdW": [0.15, 0.2, 11.6, 11.9, 12.2], "RPBE": [0.06, 0.19, 11.7, 12.0, 12.3], "bonds_at_the_saddle": "Si–H 2.33 Å", "log10_prefactor": 13.7}, {"step": "SiH2* → SiH* + H*", "times": "4/3", "rev-vdW-DF2": [-0.36, 0.02, 12.9, 12.9, 12.9], "r²SCAN+rVV10": [-0.53, 0.0, 13.0, 13.1, 13.1], "optB88-vdW": [-0.28, 0.09, 12.2, 12.3, 12.4], "RPBE": [-0.4, 0.0, 13.0, 13.1, 13.1], "bonds_at_the_saddle": "Si–H 2.02 Å", "log10_prefactor": 13.1}, {"step": "SiH* → Si* + H*", "times": "2", "rev-vdW-DF2": [0.36, 0.63, 7.0, 8.1, 8.9], "r²SCAN+rVV10": [0.41, 0.77, 5.5, 6.9, 7.9], "optB88-vdW": [0.27, 0.56, 7.8, 8.8, 9.5], "RPBE": [0.41, 0.68, 6.4, 7.7, 8.5], "bonds_at_the_saddle": "Si–H 2.20 Å", "log10_prefactor": 13.7}, {"step": "(Cp)* + H* → CpH*", "rev-vdW-DF2": [-0.21, 0.65, 6.3, 7.5, 8.4], "r²SCAN+rVV10": [-0.19, 0.68, 6.0, 7.3, 8.2], "optB88-vdW": [-0.21, 0.69, 5.9, 7.2, 8.1], "RPBE": [-0.32, 0.79, 4.8, 6.3, 7.3], "bonds_at_the_saddle": "C–H 1.70 Å", "log10_prefactor": 13.2}, {"step": "CpH* → CpH(g)", "rev-vdW-DF2": [1.58, 1.58, 2.4, 5.2, 7.1], "r²SCAN+rVV10": [1.9, 1.9, -1.0, 2.4, 4.8], "optB88-vdW": [1.51, 1.51, 3.2, 5.8, 7.7], "RPBE": [0.4, 0.4, 13.0, 13.1, 13.1], "log10_prefactor": 19.1}, {"step": "2 H* → H2*", "times": "13/6", "rev-vdW-DF2": [0.13, 0.34, 10.7, 11.4, 11.8], "r²SCAN+rVV10": [0.29, 0.49, 9.2, 10.1, 10.7], "optB88-vdW": [0.09, 0.34, 10.7, 11.4, 11.8], "RPBE": [0.07, 0.31, 11.1, 11.7, 12.1], "bonds_at_the_saddle": "H–H 1.38 Å", "log10_prefactor": 14.4}, {"step": "H2* → H2(g)", "times": "13/6", "rev-vdW-DF2": [0.39, 0.39, 11.3, 11.8, 12.2], "r²SCAN+rVV10": [0.52, 0.52, 9.9, 10.7, 11.2], "optB88-vdW": [0.36, 0.36, 11.6, 12.1, 12.4], "RPBE": [0.22, 0.22, 13.0, 13.1, 13.1], "log10_prefactor": 15.3}]}]}, "competing_reactions": {"fastest_steps_of_each_reactant_and_ligand": {"CoCp(CO)2*": [{"step": "CoCp(CO)2* → CoCp(CO)* + CO*, with no saddle by assumption", "values": "as above"}, {"step": "CoCp(CO)2* → Co(CO)2* + (Cp)*", "rev-vdW-DF2": [-0.62, 0.33, 10.1, 10.8, 11.2], "r²SCAN+rVV10": [-0.67, 0.3, 10.5, 11.1, 11.4], "optB88-vdW": [-0.61, 0.29, 10.6, 11.2, 11.5], "RPBE": [-0.66, 0.21, 11.5, 11.9, 12.2], "bonds_at_the_saddle": "Co–C 2.85 Å", "log10_prefactor": 13.7}, {"step": "CoCp(CO)2* → CoCp(CO)* + CO*", "rev-vdW-DF2": [-1.24, 0.38, 9.1, 9.8, 10.3], "r²SCAN+rVV10": [-1.34, 0.5, 7.8, 8.7, 9.3], "optB88-vdW": [-1.21, 0.33, 9.6, 10.2, 10.6], "RPBE": [-1.46, 0.45, 8.3, 9.2, 9.7], "bonds_at_the_saddle": "Co–C 2.19 Å", "log10_prefactor": 13.1}, {"step": "CoCp(CO)2* → CoCp(CO)2(g)", "rev-vdW-DF2": [1.81, 1.81, -0.7, 2.6, 4.8], "r²SCAN+rVV10": [2.11, 2.11, -3.9, -0.1, 2.6], "optB88-vdW": [1.82, 1.82, -0.8, 2.5, 4.8], "RPBE": [0.28, 0.28, 13.0, 13.1, 13.1], "log10_prefactor": 18.4}], "(Cp)*": [{"step": "(Cp)* → CHCHCHCHCH*", "rev-vdW-DF2": [0.03, 0.83, 5.4, 6.9, 7.9], "r²SCAN+rVV10": [-0.09, 0.69, 6.9, 8.2, 9.0], "optB88-vdW": [0.0, 0.94, 4.3, 6.0, 7.1], "RPBE": [-0.03, 0.84, 5.3, 6.8, 7.9], "bonds_at_the_saddle": "C–C 2.19 Å", "log10_prefactor": 14.2}, {"step": "(Cp)* → cyclo[CCHCHCHCH]* + H*", "rev-vdW-DF2": [0.38, 1.23, 2.4, 4.4, 5.9], "r²SCAN+rVV10": [0.28, 1.17, 3.0, 4.9, 6.3], "optB88-vdW": [0.4, 1.3, 1.6, 3.8, 5.3], "RPBE": [0.31, 1.41, 0.5, 2.8, 4.5], "bonds_at_the_saddle": "C–H 1.82 Å", "log10_prefactor": 15.2}], "CO*": [{"step": "CO* → CO(g)", "values": "as above"}, {"step": "CO* → C* + O*", "rev-vdW-DF2": [-0.12, 2.06, -9.5, -5.8, -3.2], "r²SCAN+rVV10": [-0.36, 2.14, -10.3, -6.5, -3.8], "optB88-vdW": [-0.15, 2.07, -9.5, -5.8, -3.2], "RPBE": [0.16, 2.39, -13.0, -8.6, -5.6], "bonds_at_the_saddle": "C–O 1.78 Å", "log10_prefactor": 12.4}]}, "the_precursor_alone": {"about": "One dose and purge of the precursor on the clean face at 400 °C, in rev-vdW-DF2's simulation.", "gases_given_off_less_taken_up_per_nm2": {"CO(g)": 14, "CoCp(CO)2(g)": -7.3, "H2(g)": 2.7, "C2H2(g)": 1.0, "CH2CHCCH(g)": 0.022}, "left_on_each_nm2": {"Co*": 5.0, "CHCHCCHCH*": 3.2, "cyclo[CH(Si)CHCHCHCH]*": 2.8, "CHCC*": 1.0, "CHCHCHCCH*": 0.14, "Co(cyclo[CCHCHCHCH])*": 0.11}, "one_of_its_routes": "CoSi2(s) + CoCp(CO)2(g) → CoSi(s) + Co* + cyclo[CH(Si)CHCHCHCH]* + 2 CO(g)", "steps": [{"step": "CoCp(CO)2(g) → CoCp(CO)2*", "values": "as above"}, {"step": "CoCp(CO)2* → CoCp(CO)* + CO*, with no saddle by assumption", "values": "as above"}, {"step": "CoCp(CO)* → Co(Cp)* + CO*", "values": "as above"}, {"step": "Co(Cp)* → Co* + (Cp)*", "values": "as above"}, {"step": "CO* → CO(g)", "times": "2", "values": "as above"}, {"step": "CoSi2(s) → CoSi(s) + Si*", "reaction_energy_eV": {"rev-vdW-DF2": 0.18, "r²SCAN+rVV10": 0.16, "optB88-vdW": 0.19, "RPBE": 0.08}}, {"step": "(Cp)* + Si* → cyclo[CH(Si)CHCHCHCH]*", "values": "as above"}]}, "by_thermodynamics": {"about": "Each reactant's most favourable overall reaction by itself or with the film, whatever its rate, among the calculated solids and this network's gases, by rev-vdW-DF2's free energy at 300 °C.", "CoCp(CO)2": {"reaction": "9 CoSi2(s) + CoCp(CO)2(g) → 10 CoSi(s) + SiO2(s) + 7 SiC(s) + 5/2 H2(g)", "electronic energy, and free energy at 200, 300 and 400 °C with each gas at 1 bar, in eV": {"rev-vdW-DF2": [-9.93, -10.2, -10.16, -10.11], "r²SCAN+rVV10": [-10.56, -10.84, -10.8, -10.74], "optB88-vdW": [-10.26, -10.53, -10.5, -10.44], "RPBE": [-6.83, -7.1, -7.07, -7.01]}, "agreement": "The functionals agree on the sign at 300 °C, where they differ by up to 3.73 eV, or 39% of its mean size."}, "Si3H8": {"reaction": "Si3H8(g) → 3 Si(s) + 4 H2(g)", "electronic energy, and free energy at 200, 300 and 400 °C with each gas at 1 bar, in eV": {"rev-vdW-DF2": [-0.87, -2.29, -2.55, -2.82], "r²SCAN+rVV10": [-0.72, -2.15, -2.41, -2.68], "optB88-vdW": [-0.78, -2.2, -2.47, -2.74], "RPBE": [-0.21, -1.63, -1.89, -2.16]}, "agreement": "The functionals agree on the sign at 300 °C, where they differ by up to 0.66 eV, or 28% of its mean size."}}, "decomposition_in_the_gas": {"method": "Single points in Gaussian bases in our DFT code, on PBE0-D3(BJ) structures, for the single steps that a search with the learned potential OrbMol-v2 found likeliest. Saddles have transition-state theory's rates, and bonds that break without one a ceiling, from rejoining at every collision. The rates are for 10 Pa of the vapour in 100 Pa of N2, and are forward ones alone, so less is lost where the products rejoin. Surfaces, chains and routes of several steps aren't counted, and can be far faster. Against 5 measured rates of silanes' and aluminium alkyls' eliminations at high pressure, the rates were off by a mean factor of 18.1 in ωB97M-V, 19.8 in PBE0-D3(BJ) and 86.0 in r²SCAN-D4. As free-energy barriers, in ωB97M-V, 8 differences between them of over 0.2 eV (0.68 on average) were 29% off, and 100% had the right sign. So ωB97M-V missed our pass mark (tenfold, with differences under 50% off and 85% right in sign). No transition metal's rate was checked, nor the slowing at low pressure. These rates aren't in the simulation.", "CoCp(CO)2": {"fastest_at_400_°C": "CoCp(CO)2 → CoCp(CO) + CO", "doubts": ["Some of these results are doubtful; see the notes after them."], "log10 of a ceiling on the calculated channels' forward rate per second at 200, 300 and 400 °C": {"ωB97M-V": [4.1, 5.4, 6.0], "PBE0-D3(BJ)": [2.8, 4.5, 5.5], "r²SCAN-D4": [-2.6, 1.0, 3.4], "ωB97M(2)": [-14.5, -8.8, -4.8], "CCSD(T)": [-1.1, 2.2, 4.2]}, "notes_on_the_results": {"doubts": ["The fastest channel, CoCp(CO)2 → CoCp(CO) + CO, needs a change of spin, so its real rate may be lower by many powers of ten.", "ωB97M-V's energy of CoCp(CO)2 → CoCp(CO) + CO is 66 kJ/mol below CCSD(T)'s 187 (both electronic), so the main value is unsure.", "The energy of CoCp(CO)2 → CoCp(CO) + CO by ωB97M(2) lies 108 kJ/mol outside the other functionals' 121 to 201 (all electronic). Either side may be wrong."]}}, "Si3H8": {"fastest_at_400_°C": "Si3H8 → SiH3SiH + SiH4", "log10 of a ceiling on the calculated channels' forward rate per second at 200, 300 and 400 °C": {"ωB97M-V": [-6.4, -2.3, 0.6], "PBE0-D3(BJ)": [-8.8, -4.2, -1.2], "r²SCAN-D4": [-8.9, -4.2, -1.1], "ωB97M(2)": [-6.9, -2.7, 0.2], "CCSD(T)": [-7.0, -2.7, 0.2]}}}}, "simulated_growth": {"about": "Simulated every 25 °C. Growth is the metal's atoms a nm² in the last cycle, and counts from 0.15. It's unlimited, as in chemical vapour deposition, if it's over 30 or if a dose of the precursor by itself still deposits over a quarter as much after 200 to 1,900 s of it, on the shared steps, which lack any traps or routes that this cycle's add. That deposit may then still be changing, by tenfold or more. What one reactant deposits otherwise is named at about that share, and etching is a net loss of the metal. Such rates assume an endless supply of gas. Self-limited growth needn't be saturated, since the cycle may clear the residues that stop a reactant by itself. A window is where growth is self-limited, the metal's share of the deposit is within 9 at.% of the film's, the precursor doesn't go on depositing with its residues, and no foreign solid is named. One is named only if it's favoured at the end of every dose (in unlimited growth, of the precursor's), among the elements and the incomplete set of compounds, nearly all binary, that were calculated. The face also has to hold over one atom a nm² of each of its foreign elements, even if only in whole ligands, so a solid may be favoured within a window too. Of several, the one that gains most for each of its atoms is named, though another may be more stable. All four functionals put every checked deposition from a halide, a carbonyl or RuO4 too far uphill, by about half of its enthalpy's mean size, so a lack of growth, or etching, may be false even where they agree.", "doubt": "As the precursor lands, a ligand already lets go of much of its hold on the metal, so its binding includes that, and its first barriers aren't those of the whole molecule. Whether a search finds such a form is partly chance, and can make similar precursors' binding differ by over 2 eV. The precursor's carbon has no sink in the model's main runs, so any that stays shuts the face, and limits the growth by assumption. A lack of deposition by the precursor alone, or a window's upper end, is therefore no sign that it's stable. In the other limit, if its carbon can also become graphite with no barrier, which may be too easy, the precursor alone first goes on depositing at 450 °C in rev-vdW-DF2. Only bare C atoms and chains become graphite, so any other fragments can jam the face, and delay that by over 100 K.", "rev-vdW-DF2": {"outcomes": {"50 °C": "no growth of CoSi2", "75 to 650 °C": "no growth of CoSi2, with solid C favoured"}, "°C": [100, 150, 200, 250, 300, 350, 400], "Co in a cycle": [0.0055, 0, 0, 0, 0, 0, 0], "Si in a cycle": [0.011, 0, 0, 0, 0, 0, 0], "Co from the precursor alone, with no sink for its carbon": [0, 0, 0, 0, 0, 0.0056, 0], "Co from the precursor alone, if its residues can form solids, and its carbon graphite, with no barrier": [0, 0, 0, 0, 0, 0.0054, 0.019], "still_changing_in_the_last_cycle": "50 and 100 °C", "earlier_cycles_that_did_grow_where_the_last_doesn't,_if_ten_or_more": {"75 °C": 11}, "C left in broken ligands by its first dose": [33, 37, 37, 37, 37, 36, 34], "at_400_°C_where_the_cycles_give_no_growth": {"left_on_each_nm2": {"Si*": 5.1, "CHCHCCHCH*": 3.9, "cyclo[CH(Si)CHCHCHCH]*": 2.0, "CHCC*": 1.2}, "most_limiting_step": "None was confirmed. Making (Cp)* → CHCHCHCHCH* ten times faster both ways raises the growth a few cycles later from 3.4e-08 to 1.8e-07, the most of 26 tried that pile up no residue, but that gain fades. Over the last 20 of 200 more cycles the mean growth is 1e-08 with that haste, and 8.2e-09 without. No other step was followed so long."}}, "r²SCAN+rVV10": {"outcomes": {"50 to 100 °C": "no growth of CoSi2", "125 to 650 °C": "no growth of CoSi2, with solid C favoured"}, "°C": [100, 150, 200, 250, 300, 350, 400], "Co in a cycle": [0, 0, 0, 0, 0, 0, 0], "Si in a cycle": [0, 0, 0, 0, 0, 0, 0], "Co from the precursor alone, with no sink for its carbon": [0, 0, 0, 0, 0, 0, 0], "Co from the precursor alone, if its residues can form solids, and its carbon graphite, with no barrier": [0, 0, 0, 0, 0, 0, 0], "still_changing_in_the_last_cycle": "75 °C", "C left in broken ligands by its first dose": [37, 38, 39, 40, 40, 40, 40], "at_400_°C_where_the_cycles_give_no_growth": {"left_on_each_nm2": {"CHCHCCHCH*": 4.2, "cyclo[CH(Si)CHCHCHCH]*": 2.6, "Si*": 2.2, "CHCHCHCCH*": 0.73}, "most_limiting_step": "None was confirmed. Making cyclo[CCHCHCHCH]* + H* → (Cp)* ten times faster both ways raises the growth a few cycles later from 2.6e-08 to 2.6e-07, the most of 22 tried that pile up no residue, but that gain fades. Over the last 20 of 200 more cycles the mean growth is 3.1e-09 with that haste, and 5.7e-09 without. No other step was followed so long."}}, "optB88-vdW": {"outcomes": {"50 °C": "no growth of CoSi2", "75 °C": "no growth of CoSi2, with solid SiC favoured", "100 to 650 °C": "no growth of CoSi2, with solid C favoured"}, "°C": [100, 150, 200, 250, 300, 350, 400], "Co in a cycle": [0, 0, 0, 0, 0, 0, 0], "Si in a cycle": [0, 0, 0, 0, 0, 0, 0], "Co from the precursor alone, with no sink for its carbon": [0, 0, 0, 0, 0, 0, 0.0087], "Co from the precursor alone, if its residues can form solids, and its carbon graphite, with no barrier": [0, 0, 0, 0, 0, 0, 0.013], "still_changing_in_the_last_cycle": "75 °C", "earlier_cycles_that_did_grow_where_the_last_doesn't,_if_ten_or_more": {"75 °C": 14}, "C left in broken ligands by its first dose": [32, 38, 38, 38, 38, 38, 35], "at_400_°C_where_the_cycles_give_no_growth": {"left_on_each_nm2": {"Si*": 3.1, "CHCC*": 3.0, "cyclo[CH(Si)CHCHCHCH]*": 2.4, "CHCHCCHCH*": 2.2}, "most_limiting_step": "None was confirmed. Making (Cp)* → CHCHCHCHCH* ten times faster both ways raises the growth a few cycles later from 2.5e-07 to 1.4e-06, the most of 26 tried that pile up no residue, but that gain fades. Over the last 20 of 200 more cycles the mean growth is 5.2e-08 with that haste, and 4.3e-08 without. No other step was followed so long."}}, "RPBE": {"outcomes": {"50 to 75 °C": "no growth of CoSi2", "100 to 650 °C": "no growth of CoSi2, with solid C favoured"}, "°C": [100, 150, 200, 250, 300, 350, 400], "Co in a cycle": [0.0093, 0, 0, 0, 0, 0, 0], "Si in a cycle": [0.018, 0, 0, 0, 0.0068, 0, 0], "Co from the precursor alone, with no sink for its carbon": [0, 0, 0.011, 0, 0, 0.0052, 0.0063], "Co from the precursor alone, if its residues can form solids, and its carbon graphite, with no barrier": [0, 0, 0.011, 0, 0, 0, 0.021], "still_changing_in_the_last_cycle": "50 to 125 and 350 °C", "earlier_cycles_that_did_grow_where_the_last_doesn't,_if_ten_or_more": {"375 °C": 12}, "C left in broken ligands by its first dose": [15, 18, 13, 10, 9.6, 9.1, 7.7], "at_400_°C_where_the_cycles_give_no_growth": {"left_on_each_nm2": {"Si*": 15, "CHCC*": 5.3}, "most_limiting_step": "None was confirmed. Making Si3H8(g) → SiH3SiHSiH2* + 2 H* ten times faster both ways raises the growth a few cycles later from 0.00014 to 0.00099, the most of 10 tried that pile up no residue, but that gain fades. Over the last 20 of 200 more cycles the mean growth is 1.2e-05 with that haste, and 2.5e-05 without. No other step was followed so long."}}, "rev-vdW-DF2, if every adsorbate crowds every other": {"50 to 75 °C": "no growth of CoSi2", "100 to 650 °C": "no growth of CoSi2, with solid C favoured"}}, "one_simulated_cycle": {"about": "Cycle 100 of rev-vdW-DF2's simulation at 400 °C, on each nm². Only the largest amounts are given.", "doses": [{"dose": "CoCp(CO)2", "gases_given_off_less_taken_up": {}, "left_after_its_purge": {"Si*": 5.1, "CHCHCCHCH*": 3.9, "cyclo[CH(Si)CHCHCHCH]*": 2.0, "CHCC*": 1.2}, "change_in_solids": {}}, {"dose": "Si3H8", "gases_given_off_less_taken_up": {}, "left_after_its_purge": {"Si*": 5.1, "CHCHCCHCH*": 3.9, "cyclo[CH(Si)CHCHCHCH]*": 2.0, "CHCC*": 1.2}, "change_in_solids": {}}]}, "simulated_window_up_to_400_°C": {"rev-vdW-DF2": "none", "r²SCAN+rVV10": "none", "optB88-vdW": "none", "RPBE": "none", "agreement": "No functional has one.", "rev-vdW-DF2, if every adsorbate crowds every other": "none"}}